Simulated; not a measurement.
{"formula": "Y2PtZn16", "space_group": "R3m", "property": "orbital make-up of the electronic states", "method": {"name": "r²SCAN, with Löwdin's projections of the states", "program": "our DFT code", "known_error": "In our tests on 61 crystals, our DFT code and VASP agreed within 0.05 eV on a centre and 1 point on a share nine times in ten, but another choice of orbitals often changes a share by 10 to 60% of itself, and typically moves a centre by 0.1 eV, or by 0.3 for an early metal's d and 0.7 for a metal's p."}, "notes": ["Our DFT code projects the states on free atoms' orbitals, made orthogonal by Löwdin's method, and our own script averages over energy, so counts and shares are approximate.", "A shell's centre is the mean energy of the middle 80% of its filled states, over all its element's atoms, and its marks are the means around their 10% and 90% points. Its count includes its share of the bonds, so a formally empty shell has one too.", "In our tests against measurement (in arXiv:1505.05245 and arXiv:2007.11150), r²SCAN put the d states of Zn and Cd 1.6 to 3.2 eV too high.", "Energies are from the Fermi level, and states are counted down to −12 eV, or −17 for Y 4d and Zn 3d. A shell may have gaps between its marks, so its centre is a mean and needn't be a level. Weight in a distant band can pull a mark far out, and the centre too.", "Densities of states are of both spins, and are converged to about 5%, except beside narrow peaks and in dips. Those at the Fermi level are averaged over about 0.1 eV, so beside a steep edge they take in its tail.", "The d shell of Y is wide enough to take in part of the neighbours' states, so its weight in the filled states and at the Fermi level can be too high.", "These states are calculated without spin–orbit coupling, which would split Pt 5d."], "caution": "Some of these results are doubtful; see the notes after them.", "structure": {"cell": {"a": 8.851, "c": 12.999}, "sites": [["Y", "3a", 0, 0, 0], ["Y", "3a", 0, 0, 0.3284], ["Pt", "3a", 0, 0, 0.5619], ["Zn", "3a", 0, 0, 0.7639], ["Zn", "9b", 0.1639, 0.8361, 0.1486], ["Zn", "9b", 0.1656, 0.8344, 0.4947], ["Zn", "9b", 0.1714, 0.8286, 0.8432], ["Zn", "18c", 0.0419, 0.3748, 0.3276]], "relaxed_in": "r²SCAN", "starting_structure": "a calculated one from the Alexandria database"}, "values": {"filled_shells": {"Y 4d": {"electrons_per_atom": 2.9, "centre_eV": -2.09, "lower_mark_eV": -6.7, "upper_mark_eV": -0.3}, "Pt 5d": {"electrons_per_atom": 9.3, "centre_eV": -3.37, "lower_mark_eV": -5.7, "upper_mark_eV": -1.9}, "Zn 3d": {"electrons_per_atom": 10.0, "centre_eV": -7.69, "lower_mark_eV": -8.4, "upper_mark_eV": -7.1}}, "states_at_the_fermi_level_per_eV_per_atom": 0.32, "mean_states_per_eV_per_atom_in_ranges_from_the_fermi_level": {"−1.5 to 0 eV": 0.36, "−0.3 to 0 eV": 0.36, "0 to 0.3 eV": 0.24, "0 to 1.5 eV": 0.21}, "shares_at_the_fermi_level_percent": {"Y 4d": 32, "Pt 5d": 4, "Zn 3d": 2, "the rest": 62}, "states_at_the_fermi_level_per_eV_per_atom_of_its_element": {"Y 4d": 0.98, "Pt 5d": 0.22, "Zn 3d": 0.008}}, "ground_state": {"method": "r²SCAN", "program": "our DFT code", "energy_above_hull_meV_per_atom": 6, "magnetic_order": "none"}, "notes_on_the_results": {"notes": ["Within 1.5 eV of the Fermi level the density of states, per eV and atom and averaged over about 0.1 eV, is highest (0.42) at −1.25 eV. Within 1.5 eV of the Fermi level it is lowest (0.17) at +1.10 eV.", "The rest of the states lies in shells that aren't named, such as most elements' outer s, or in no orbital, as between the atoms. At the Fermi level it is so large that the named shells are a poor description. Most metals' empty p shells aren't projected on, so their neighbours' counts and shares take in part of that weight."]}, "run_times": {"this_property": ["Our DFT code, r²SCAN single point with density of states (19 atoms, 6×6×6 k-mesh, 10×10×10 k-mesh for the density of states): 47 s on 16 vCPUs (AMD EPYC)."]}}